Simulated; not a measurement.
{"what": "The passage of one O₂ molecule from the gas through monolayer 1H-MoS₂ with a 21.8° tilt boundary of pentagons and heptagons, with S–S bonds.", "series": ["Gases through monolayer 1H-MoS₂ with a 21.8° tilt boundary of pentagons and heptagons, with S–S bonds (the gas changes)", "O₂ through openings in monolayer 1H-MoS₂ (the opening changes)"], "method": "Plane-wave PAW DFT in VASP 6.6.1, with Gaussian smearing of 0.01 eV, and a correction of the energy for the cell's dipole. Structures, and every value that names no other method, are from r²SCAN+rVV10 on Γ alone, at its own lattice constant. Structures, paths and vibrations are on quicker settings (450 eV, coarser grids and softer datasets), and the values under energies are single points at 500 eV. At each minimum and top the next lower total moment was tried too. So was the next higher, if the free guest and the empty sheet have that much, if moments were opposed, or if the gap for turning a spin was under 1.2 eV. Where a low-lying state had two or more unpaired electrons on separate atoms, one start with those opposed was tried as well. The values of HSE06+D3(BJ), rev-vdW-DF2, RPBE+D3(0) are single points at those structures, from r²SCAN+rVV10's lowest spin state and any of another total within 0.4 eV, and not their own minima or saddles. D3 is added by the library dftd3, with no three-body term. Each value under energies includes the change that r²SCAN+rVV10 gave on a shifted 2×2 k-mesh. The periodic cell is neutral, with one guest, and the sheet free-standing, with no substrate or field. Spin is collinear, with no spin–orbit coupling. Energies are static, with no zero-point or thermal terms, except where they say so.", "search": "The learned potential PET-MAD-S 1.6 proposed the structures. It relaxed the gas from 36 random places and turns within the sheet, each at a fixed height and within 2.3 Å of the defect's middle, and from ten above it. From 6 of the lowest of those in which the gas and the sheet stayed whole, it pulled the gas out to both sides, which gave no whole way through. For its well, r²SCAN+rVV10 also relaxed the gas from just over that middle, in two turns. Minima were relaxed in r²SCAN+rVV10 with every atom free and the cell fixed. No way was tried on which the gas comes out in pieces or changes atoms with the sheet, and reactions weren't searched for, so a lower route or minimum may exist.", "lab_check": "This kind missed four of its five marks against measurements, in r²SCAN+rVV10, one of them only for want of two rates. The barriers out of bilayer silica's cage for Ar, Kr and Xe are 1% under, 11% over and 22% over those that we infer from release temperatures on Ru (Zhong et al., Adv. Funct. Mater. 29, 1806583), so their rise from Ar to Xe is 57% too steep. Ten wells on graphene are 19% deeper in all than values scaled from graphite's, and neon's twice as deep. Three wells' heights are within 4%. Of twelve measured limits on rates through perfect sheets, ten are met, and for two we have no rate. We found no measured barrier for a known vacancy, boundary or hole, so those are unchecked.", "known_errors": "The search can miss a lower path or minimum. Eight random cases were searched again, harder and from another seed: seven gave the same within 2 meV, and one a top 16% higher. In cells 1.8 times as large, three cases on graphene and h-BN had tops and wells within 7%. The other functionals are at the main one's lattice constant, so part of their spread is strain. In graphene and h-BN, RPBE gains about 0.8 eV for each Å by which the sheet's bonds lengthen in all, which can be most of a low barrier, and rev-vdW-DF2 a third of that. On the chalcogenides that turns the relaxations' noise into up to 0.01 eV, or all of helium's well. ", "definitions": "Energies count from the free, relaxed gas and the empty sheet, unless they say otherwise. The path runs from above the sheet to below it. A height is that of the gas's centre of mass over the sheet's middle plane, as that lies about the opening. A well is a minimum in which the gas is whole, and none of its atoms lies within 1.2 times their covalent radii's sum of one of the sheet's. A minimum that fails that test counts as bonded, but for a noble gas's. The energy that is simply called the well's is that of the lowest before the path's first hump, or where the faces are alike, of any deeper one after its last, whose mirror image would come first. One within the opening is any between the first and last humps, and can lie outside the sheet. The contacts are the shortest, and the tightest for the atoms' covalent radii, and needn't be whole shells. An element's widening is the mean move, away from the gas and within the sheet's plane, of its atom that is nearest to the gas and any up to 0.3 Å further. A tilt is the angle of the molecule's axis from the upward normal.", "doubts": ["Some of these results are doubtful; see the notes after them."], "empty_sheet": {"cell": "Mo40S80", "lattice_constant_A": 3.176, "faces_are_alike": true, "widest_straight_channel_radius_to_the_nuclei_A": 2.02, "cell_moment_muB": 0, "gap_between_the_cells_levels_at_Γ_eV": {"r²SCAN+rVV10": 0.1, "HSE06+D3(BJ)": 0.57}, "about": "The cell holds two opposed boundaries, 10.5 Å apart. Its sides were relaxed beforehand in another program (our DFT code), and scaled to this lattice constant. The second boundary has the other element's like bonds, and the gap can be its."}, "free_gas": {"bonds_A": ["O–O 1.223"], "moment_muB": {"r²SCAN+rVV10": 2.0, "HSE06+D3(BJ)": 2.0, "rev-vdW-DF2": 2.0, "RPBE+D3(0)": 2.0}}, "outcome": "There is no barrier to give, as the learned potential found no way on which the gas came through whole and left the sheet's atoms in their places. DFT didn't test that. The search met a minimum in which the gas has broken, 2.19 eV under the free gas in r²SCAN+rVV10, which includes any change in the sheet's own form. The barrier to that wasn't calculated.", "energies": {"well_over_the_free_gas_eV": {"r²SCAN+rVV10": -0.13, "rev-vdW-DF2": -0.113, "RPBE+D3(0)": -0.098}, "bonded_minimum_over_the_free_gas_eV": {"r²SCAN+rVV10": -2.19, "HSE06+D3(BJ)": -1.61, "rev-vdW-DF2": -2.24, "RPBE+D3(0)": -1.42}}, "agreement": {"well_over_the_free_gas": "The 3 functionals span 0.032 eV (25% of r²SCAN+rVV10's value), and agree on the sign."}, "well": {"height_A": 4.43, "from_the_axis_A": 0.74, "tilt_degrees": 84, "own_bonds_A": ["O–O 1.223"], "closest_contacts_A": ["O to S 3.41", "O to S 3.47", "O to S 3.49", "O to S 3.53", "O to S 3.56", "O to S 3.59"], "bader_charge_e": -0.01, "largest_move_of_a_sheet_atom_A": 0.01, "cell_moment_muB": {"r²SCAN+rVV10": 2.0, "rev-vdW-DF2": 1.97, "RPBE+D3(0)": 1.99}, "gap_between_the_cells_levels_at_Γ_eV": {"r²SCAN+rVV10": 0.11}}, "bonded_minimum": {"height_A": -0.63, "from_the_axis_A": 1.27, "tilt_degrees": 64, "own_bonds_A": ["O–O 2.599"], "closest_contacts_A": ["O to Mo 2.06", "O to S 1.60", "O to Mo 2.10", "O to Mo 2.13", "O to Mo 2.18", "O to Mo 2.23"], "bader_charge_e": -2.27, "largest_move_of_a_sheet_atom_A": 1.13, "sheet_bonds_opened": ["Mo–S from 2.44 to 3.31 Å", "Mo–S from 2.49 to 3.41 Å"], "cell_moment_muB": 0, "gap_between_the_cells_levels_at_Γ_eV": {"r²SCAN+rVV10": 0.09, "HSE06+D3(BJ)": 0.55}}, "structures": {"about": "Cartesian positions in Å, from r²SCAN+rVV10, of the guest and then of 30 of the sheet's atoms about its way.", "cell": [[16.949, 0.0, 0.0], [0.0, 20.992, 0.0], [0.0, 0.0, 17.0]], "empty": ["Mo -0.55 2.24 0.00", "S -1.19 3.99 1.55", "S -1.19 3.99 -1.54", "S -1.87 1.03 1.67", "S -1.87 1.03 -1.67", "S 1.22 1.80 1.53", "S 1.22 1.80 -1.53", "Mo 2.41 3.28 0.00", "Mo -0.55 -2.24 0.00", "S 1.22 -1.80 1.53", "S 1.22 -1.80 -1.53", "S -1.87 -1.03 1.67", "S -1.87 -1.03 -1.67", "S -1.20 -3.99 1.54", "S -1.20 -3.99 -1.55", "S 4.20 3.06 1.60", "S 4.20 3.06 -1.60", "S -4.80 0.00 1.56", "S -4.80 0.00 -1.56", "Mo 2.41 -3.28 0.00", "S 1.80 -5.02 -1.56", "Mo -3.67 1.41 0.00", "Mo 4.80 1.41 0.00", "Mo 4.80 -1.41 0.00", "S 4.20 -3.06 1.60", "S 4.20 -3.06 -1.60", "Mo 1.90 0.00 0.00", "S 3.68 0.00 1.56", "S 3.68 0.00 -1.56", "Mo -3.67 -1.41 0.00"], "well": ["O 0.15 -0.11 4.37", "O 1.34 0.11 4.49", "Mo -0.55 2.24 0.00", "S -1.19 3.99 1.54", "S -1.20 3.99 -1.55", "S -1.87 1.03 1.67", "S -1.87 1.03 -1.67", "S 1.22 1.81 1.53", "S 1.22 1.80 -1.53", "Mo 2.41 3.28 0.00", "Mo -0.55 -2.24 0.00", "S 1.22 -1.80 1.53", "S 1.22 -1.80 -1.53", "S -1.87 -1.03 1.67", "S -1.87 -1.03 -1.67", "S -1.20 -3.99 1.54", "S -1.20 -3.99 -1.55", "S 4.19 3.06 1.60", "S 4.20 3.06 -1.60", "S -4.80 0.00 1.56", "S -4.80 0.00 -1.56", "Mo 2.41 -3.28 0.00", "S 1.80 -5.02 -1.56", "Mo -3.67 1.42 0.00", "Mo 4.80 1.42 0.00", "Mo 4.80 -1.41 0.00", "S 4.19 -3.06 1.60", "S 4.20 -3.06 -1.60", "Mo 1.89 0.00 0.00", "S 3.67 0.00 1.57", "S 3.68 0.00 -1.56", "Mo -3.67 -1.41 0.00"], "bonded_minimum": ["O -0.10 -0.04 -0.18", "O -2.01 -1.37 -1.34", "Mo -0.58 2.14 -0.08", "S -1.18 3.91 1.50", "S -1.16 4.03 -1.54", "S -1.96 1.05 1.62", "S -2.02 1.38 -1.94", "S 1.25 1.79 1.48", "S 1.28 1.86 -1.62", "Mo 2.42 3.31 -0.03", "Mo -0.59 -2.16 -0.01", "S 1.26 -1.84 1.51", "S 1.25 -1.91 -1.58", "S -1.94 -1.01 1.71", "S -1.70 -0.46 -2.63", "S -1.15 -3.93 1.56", "S -1.15 -4.00 -1.49", "S 4.19 3.03 1.56", "S 4.19 3.08 -1.63", "S -4.82 0.00 1.48", "S -4.79 -0.04 -1.64", "Mo 2.42 -3.34 -0.01", "S 1.80 -5.09 -1.54", "Mo -3.72 1.42 -0.10", "Mo 4.77 1.39 -0.06", "Mo 4.78 -1.43 -0.05", "S 4.20 -3.06 1.58", "S 4.19 -3.11 -1.62", "Mo 1.95 -0.02 -0.09", "S 3.67 -0.01 1.52", "S 3.69 -0.02 -1.67", "Mo -3.69 -1.43 -0.03"]}, "notes_on_the_results": {"doubts": ["At the bonded minimum the guest has pulled one of the sheet's atoms from its place."]}, "run_times": ["r²SCAN+rVV10 relaxations of the perfect sheet's unit in VASP, at eight lattice constants (3 atoms): 1,317 s on 8 vCPUs (AMD EPYC).", "r²SCAN+rVV10 relaxation in VASP, with any trials of other spin states, 6 runs (120 to 122 atoms): 16,307 to 26,911 s each on 32 vCPUs (AMD EPYC, Intel Xeon).", "r²SCAN+rVV10 relaxation in VASP, with any trials of other spin states (2 atoms): 500 s on 8 vCPUs (AMD EPYC).", "a search for resting places and paths, by the learned potential PET-MAD-S 1.6 (122 atoms): 1,415 s on 8 vCPUs (AMD EPYC).", "single points in VASP, with no result as it passed its time limit: 54,004 s on 16 vCPUs (AMD EPYC).", "single points in VASP, with any trials of other spin states, by r²SCAN+rVV10, rev-vdW-DF2, RPBE+D3(0) (122 atoms): 24,640 s on 32 vCPUs (Intel Xeon).", "a hybrid's single point in VASP, with no result as it passed its time limit, 3 runs: 54,004 s each on 32 vCPUs (AMD EPYC, Intel Xeon).", "a hybrid's single point in VASP, with no result as it passed its time limit: 54,004 s on 60 vCPUs (AMD EPYC).", "single points in VASP, with any trials of other spin states, by r²SCAN+rVV10, rev-vdW-DF2, RPBE+D3(0), 3 runs (2 to 122 atoms): 936 to 31,711 s each on 16 vCPUs (AMD EPYC).", "single points in VASP, with any trials of other spin states, by r²SCAN+rVV10, HSE06+D3(BJ), 2 runs (120 to 122 atoms): 44,008 to 49,395 s each on 60 vCPUs (AMD EPYC, Intel Xeon).", "the guest's vibrations by finite differences, in r²SCAN+rVV10, in VASP (2 atoms): 1,235 s on 8 vCPUs (AMD EPYC).", "single points of the free guest in VASP, with no result as it ran out of memory, 2 runs: 67 to 70 s each on 8 vCPUs (AMD EPYC).", "single points in VASP, with any trials of other spin states, by r²SCAN+rVV10, HSE06+D3(BJ) (2 atoms): 848 s on 16 vCPUs (AMD EPYC).", "single points in VASP, with any trials of other spin states, by r²SCAN+rVV10 (2 atoms): 155 s on 8 vCPUs (AMD EPYC)."]}